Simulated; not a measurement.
{"formula": "Ba2RhSb", "space_group": "Amm2", "property": "relaxed structure and formation energy", "method": {"name": "r²SCAN+rVV10", "program": "dft"}, "notes": ["A learned potential took the relaxation's first steps, and DFT finished it. No distortion of lower symmetry was looked for, except any that an order of spins or orbitals brings, so the crystal may be unstable against one.", "The values with spin–orbit coupling rest on a further run, with no atom moved. All the others leave it out.", "The hull is built from a list of measured and predicted phases of these elements, in the same method. Most of those were relaxed by a learned potential and then loosely by DFT, which in a few left the potential's cell as it was.", "In our tests the cohesive energies of 22 transition metals missed by 0.4 eV per atom on average, and a compound carries its elements' errors in proportion.", "The states at the Fermi level are averaged over about 0.1 eV.", "A label such as Ba1 counts that element's sites, in the structure's order.", "The formation energy is relative to bcc Ba, fcc Rh and rhombohedral Sb.", "Our list of phases has no other structure of this formula, so none was compared."], "structure": {"cell": {"a": 4.823, "b": 5.018, "c": 11.06}, "sites": [["Ba", "2a", 0, 0, 0], ["Ba", "2b", 0.5, 0, 0.294], ["Rh", "2a", 0, 0, 0.6997], ["Sb", "2b", 0.5, 0, 0.6009]], "relaxed_in": "r²SCAN+rVV10", "before_relaxation": {"source": "a calculated one from the Alexandria database", "space_group": "Amm2", "cell": {"a": 4.853, "b": 5.052, "c": 11.401}, "sites": [["Ba", "2a", 0, 0, 0], ["Ba", "2b", 0.5, 0, 0.2889], ["Rh", "2a", 0, 0, 0.693], ["Sb", "2b", 0.5, 0, 0.5948]]}}, "values": {"formation_energy_eV_per_atom": -0.736, "energy_above_hull_meV_per_atom": 146, "cohesive_energy_eV_per_atom": 4.0, "band_gap_eV": 0.0, "states_at_fermi_level_per_eV_per_atom": 0.26, "unenhanced_sommerfeld_coefficient_mJ_per_K2_per_mol_of_atoms": 0.62, "density_g_per_cm3": 6.2, "volume_Å3_per_atom": 33.46, "magnetic_order": "none", "formation_energy_with_spin_orbit_eV_per_atom": -0.736, "band_gap_with_spin_orbit_eV": 0.0, "states_at_fermi_level_with_spin_orbit_per_eV_per_atom": 0.26, "dimensions_of_bonding": 3, "is_polar": true, "nearest_neighbours_Å": {"Rh–Sb": 2.65, "Ba–Sb": 3.3, "Ba–Rh": 3.32}, "neighbours": {"Ba1": "3 Rh (1 at 3.32 and 2 at 3.34 Å), 4 Sb at 3.65 Å and 6 Ba (2 at 4.05 and 4 at 4.16 Å)", "Ba2": "3 Sb (2 at 3.30 and 1 at 3.39 Å), 4 Rh at 3.63 Å and 6 Ba (2 at 4.05 and 4 at 4.16 Å)", "Rh": "2 Sb at 2.65 Å (131° apart) and 7 Ba (1 at 3.32, 2 at 3.34 and 4 at 3.63 Å)", "Sb": "2 Rh at 2.65 Å (131° apart) and 7 Ba (2 at 3.30, 1 at 3.39 and 4 at 3.65 Å)"}, "lowest_mixture_of_other_formulas": [{"formula": "Ba5Sb3", "space_group": "P6_3/mcm", "share_of_atoms": 0.4, "formation_energy_eV_per_atom": -1.262, "structure_is_from": "the Materials Project"}, {"formula": "Ba5RhSb2", "space_group": "Pbam", "share_of_atoms": 0.4, "formation_energy_eV_per_atom": -0.944, "structure_is_by_analogy": true}, {"formula": "Rh", "share_of_atoms": 0.2}], "energy_above_that_mixture_meV_per_atom": 146}, "notes_on_the_results": {"notes": ["No lower state came from starting with parallel or opposed spins.", "It has no gap, as the valence and conduction bands overlap, by at least 0.68 eV.", "With spin–orbit coupling it has no gap, as the valence and conduction bands overlap by at least 0.63 eV. Without it there is none, as they overlap by at least 0.68 eV. The two overlaps come from different k-points, so a change in them needn't all be the coupling's."], "on_the_method": {"known_error": "On compounds with a large volume per atom in our tests, it missed measured formation enthalpies by 0.06 eV per atom and volumes by 1.7% on average. Its competing phases and elements may have used any of our builds. Put on one zero, their energies agreed within 0.13 meV per atom in nine of ten, but about one magnetic run in fifty ended in another state."}}, "run_times": {"relaxation_and_ground_state": ["The learned potential PET-MAD, first guess at the structure, which DFT may not use (4 atoms): 15 s on 4 vCPUs (AMD EPYC).", "r²SCAN+rVV10 single point, 6 runs: from 9 s (4 atoms, 64 k-points, spin-polarised) to 20 s (8 atoms, 128 k-points, spin-polarised, light settings) on 4 vCPUs (AMD EPYC), summing to 80 s.", "r²SCAN+rVV10 single point, 2 runs (8 atoms, 128 k-points, spin-polarised, light settings): 10 to 11 s each on 16 vCPUs (AMD EPYC).", "r²SCAN+rVV10 relaxation (4 atoms, 256 k-points, 7 steps): 19 s on 4 vCPUs (AMD EPYC).", "r²SCAN+rVV10 relaxation (4 atoms, 1,512 k-points, 4 steps): 20 s on 16 vCPUs (AMD EPYC).", "r²SCAN+rVV10 single point with band energies, 2 runs (4 atoms, 320 k-points): 11 s (bands at 284 k-points) and 18 s (bands at 862 k-points) on 16 vCPUs.", "r²SCAN+rVV10 single point with band energies (4 atoms, 320 k-points, bands at 12 k-points): 11 s on 4 vCPUs (AMD EPYC).", "r²SCAN+rVV10 single point with density of states (4 atoms, 1,296 k-points): 15 s on 16 vCPUs (AMD EPYC).", "r²SCAN+rVV10+SOC single point with density of states (4 atoms, 1,296 k-points): 40 s on 16 vCPUs (AMD EPYC).", "r²SCAN+rVV10+SOC single point with band energies (4 atoms, 1,296 k-points, bands at 14 k-points): 36 s on 16 vCPUs (AMD EPYC).", "Together these used 51 vCPU-minutes."]}}